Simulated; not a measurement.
{"formula": "Hf3Zr3Sn2", "space_group": "Pmmm", "property": "orbital make-up of the electronic states", "method": {"name": "r²SCAN, with Löwdin's projections of the states", "program": "our DFT code", "known_error": "In our tests on 61 crystals, our DFT code and VASP agreed within 0.05 eV on a centre and 1 point on a share nine times in ten, but another choice of orbitals often changes a share by 10 to 60% of itself, and typically moves a centre by 0.1 eV, or by 0.3 for an early metal's d and 0.7 for a metal's p."}, "notes": ["Our DFT code projects the states on free atoms' orbitals, made orthogonal by Löwdin's method, and our own script averages over energy, so counts and shares are approximate.", "A shell's centre is the mean energy of the middle 80% of its filled states, over all its element's atoms, and its marks are the means around their 10% and 90% points. Its count includes its share of the bonds, so a formally empty shell has one too.", "Energies are from the Fermi level, and states are counted down to −17 eV. A shell may have gaps between its marks, so its centre is a mean and needn't be a level. Weight in a distant band can pull a mark far out, and the centre too.", "Densities of states are of both spins, and are converged to about 5%, except beside narrow peaks and in dips. Those at the Fermi level are averaged over about 0.1 eV, so beside a steep edge they take in its tail.", "The rest of the states lies in shells that aren't named, such as most elements' outer s, or in no orbital, as between the atoms. Most metals' empty p shells aren't projected on, so their neighbours' counts and shares take in part of that weight.", "These states are calculated without spin–orbit coupling, which would split Hf 5d and Sn 5p."], "structure": {"cell": {"a": 4.412, "b": 4.436, "c": 8.96}, "sites": [["Hf", "1a", 0, 0, 0], ["Hf", "2r", 0, 0.5, 0.2483], ["Zr", "1c", 0, 0, 0.5], ["Zr", "1f", 0.5, 0.5, 0], ["Zr", "1h", 0.5, 0.5, 0.5], ["Sn", "2s", 0.5, 0, 0.2486]], "relaxed_in": "r²SCAN", "starting_structure": "a calculated one from the Alexandria database"}, "values": {"filled_shells": {"Hf 5d": {"electrons_per_atom": 3.0, "centre_eV": -1.75, "lower_mark_eV": -4.6, "upper_mark_eV": -0.4}, "Zr 4d": {"electrons_per_atom": 3.2, "centre_eV": -1.66, "lower_mark_eV": -4.2, "upper_mark_eV": -0.4}, "Sn 5s": {"electrons_per_atom": 1.2, "centre_eV": -8.39, "lower_mark_eV": -9.1, "upper_mark_eV": -6.4}, "Sn 5p": {"electrons_per_atom": 3.1, "centre_eV": -3.21, "lower_mark_eV": -4.9, "upper_mark_eV": -1.2}}, "states_at_the_fermi_level_per_eV_per_atom": 0.83, "mean_states_per_eV_per_atom_in_ranges_from_the_fermi_level": {"−1.5 to 0 eV": 0.92, "−0.3 to 0 eV": 0.68, "0 to 0.3 eV": 1.19, "0 to 1.5 eV": 0.73}, "shares_at_the_fermi_level_percent": {"Zr 4d": 47, "Hf 5d": 34, "Sn 5p": 9, "the rest": 10}, "states_at_the_fermi_level_per_eV_per_atom_of_its_element": {"Hf 5d": 0.75, "Zr 4d": 1.05, "Sn 5s": 0.016, "Sn 5p": 0.29}}, "ground_state": {"method": "r²SCAN", "program": "our DFT code", "energy_above_hull_meV_per_atom": 85, "magnetic_order": "none"}, "notes_on_the_results": {"notes": ["Within 1.5 eV of the Fermi level the density of states, per eV and atom and averaged over about 0.1 eV, is highest (1.34) at +0.45 eV. It stays above half of that from −0.08 to +0.78 eV. Within 1.5 eV of the Fermi level it is lowest (0.13) at +1.15 eV."]}, "run_times": {"this_property": ["Our DFT code, r²SCAN single point with density of states (8 atoms, 256 k-points, 1,800-point k-mesh for the density of states): 39 s on 16 vCPUs (Intel Xeon)."]}}